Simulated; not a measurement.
{"formula": "Ca5LaIn4", "space_group": "P4/mmm", "property": "orbital make-up of the electronic states", "method": {"name": "r²SCAN, with Löwdin's projections of the states", "program": "our DFT code", "known_error": "In our tests on 61 crystals, our DFT code and VASP agreed within 0.05 eV on a centre and 1 point on a share nine times in ten, but another choice of orbitals often changes a share by 10 to 60% of itself, and typically moves a centre by 0.1 eV, or by 0.3 for an early metal's d and 0.7 for a metal's p."}, "notes": ["Our DFT code projects the states on free atoms' orbitals, made orthogonal by Löwdin's method, and our own script averages over energy, so counts and shares are approximate.", "A shell's centre is the mean energy of the middle 80% of its filled states, over all its element's atoms, and its marks are the means around their 10% and 90% points. Its count includes its share of the bonds, so a formally empty shell has one too.", "Energies are from the Fermi level, and states are counted down to −12 eV, or −17 for La 5d, In 5s and In 5p. A shell may have gaps between its marks, so its centre is a mean and needn't be a level. Weight in a distant band can pull a mark far out, and the centre too.", "Densities of states are of both spins, and are converged to about 5%, except beside narrow peaks and in dips. Those at the Fermi level are averaged over about 0.1 eV, so beside a steep edge they take in its tail.", "The rest of the states lies in shells that aren't named, such as most elements' outer s, or in no orbital, as between the atoms. Most metals' empty p shells aren't projected on, so their neighbours' counts and shares take in part of that weight.", "The empty d shell of Ca is projected on for the shares, and not for the counts.", "The d shells of Ca and La are wide enough to take in part of the neighbours' states, so their weight in the filled states and at the Fermi level can be too high.", "The f shell of La is empty in the free atom, so its count is mixed in from other states, and its weight in the filled states and at the Fermi level depends much on the projection.", "These states are calculated without spin–orbit coupling, which would split In 5p."], "caution": "The crystal's structure or ground state is in some doubt; see the notes after the results.", "structure": {"cell": {"a": 3.765, "c": 21.775}, "sites": [["Ca", "1a", 0, 0, 0], ["Ca", "2g", 0, 0, 0.1823], ["Ca", "2g", 0, 0, 0.3637], ["La", "1d", 0.5, 0.5, 0.5], ["In", "2h", 0.5, 0.5, 0.0916], ["In", "2h", 0.5, 0.5, 0.2748]], "relaxed_in": "r²SCAN", "starting_structure": "a calculated one from the Alexandria database"}, "values": {"filled_shells": {"La 5d": {"electrons_per_atom": 2.5, "centre_eV": -0.65, "lower_mark_eV": -1.4, "upper_mark_eV": -0.1}, "La 4f": {"electrons_per_atom": 0.1, "centre_eV": -0.4, "lower_mark_eV": -1.1, "upper_mark_eV": 0.0}, "In 5s": {"electrons_per_atom": 1.6, "centre_eV": -5.26, "lower_mark_eV": -6.7, "upper_mark_eV": -2.3}, "In 5p": {"electrons_per_atom": 2.8, "centre_eV": -1.54, "lower_mark_eV": -4.2, "upper_mark_eV": -0.4}}, "states_at_the_fermi_level_per_eV_per_atom": 0.68, "mean_states_per_eV_per_atom_in_ranges_from_the_fermi_level": {"−1.5 to 0 eV": 0.73, "−0.3 to 0 eV": 0.65, "0 to 0.3 eV": 0.62, "0 to 1.5 eV": 0.79}, "shares_at_the_fermi_level_percent": {"In 5p": 34, "Ca 3d": 29, "La 5d": 26, "In 5s": 2, "La 4f": 2, "the rest": 7}, "states_at_the_fermi_level_per_eV_per_atom_of_its_element": {"Ca 3d": 0.39, "La 5d": 1.79, "La 4f": 0.12, "In 5s": 0.04, "In 5p": 0.57}}, "ground_state": {"method": "r²SCAN", "program": "our DFT code", "energy_above_hull_meV_per_atom": 103, "magnetic_order": "antiferromagnetic", "kind_of_order_is_decided_in_this_method": false}, "notes_on_the_results": {"notes": ["Within 1.5 eV of the Fermi level the density of states, per eV and atom and averaged over about 0.1 eV, is highest (1.54) at the upper end of that range. Within 1.5 eV of the Fermi level it is lowest (0.58) at +0.20 eV.", "The remaining notes are on the crystal's structure and ground state.", "The magnetic order is undecided, since the lowest states are too close to rank with confidence. DFT often gives a metal weak moments that the real one lacks, so this one's may not be real."]}, "run_times": {"this_property": ["Our DFT code, r²SCAN single point with density of states, 2 runs (20 atoms, 300 k-points, 867-point k-mesh for the density of states, spin-polarised): 2.6 to 2.9 min each on 16 vCPUs.", "Of these, the runs added for the analysis of the shells (methods run: r²SCAN) used 42 vCPU-minutes.", "Of these, the runs added for the analysis of the Fermi level (methods run: r²SCAN) used 46 vCPU-minutes.", "A calculation may also rest on runs that weren't added for it."]}}